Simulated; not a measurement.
{"material": "amorphous SiO₂/largely crystalline HfO₂ with an oxide layer of 75% Rb and 25% Ga", "family": "dipole layers between amorphous silica and largely crystalline hafnia", "design": {"dopant": "Ga", "codopant": "Rb", "share": 75}, "added_cations_1e14_per_cm2": {"Ga": 1.81, "Rb": 5.44}, "method": "Learned potentials made this structure. NEP89 quenched the two films, and PET-MAD relaxed them, and then, with every mass set to 25 u, melted the middle of the stack at 5000 K, held it at 3200 K for 4.5 ps, cooled it to 1400 K in 9 ps and then to 100 K, and relaxed it. r²SCAN at 500 eV (PAW, Γ point, dipole correction) then relaxed it for up to 12 steps, towards 0.12 eV/Å. Atoms tagged 0 stayed where the potentials put them, and those tagged 2 moved as one body. The undoped stacks' and crystalline oxides' values were calculated beforehand in the DFT code, with the same PAW files. A threshold shift is the vacuum step of a blank, which is the same stack with a layer of HfO₂, less this stack's.", "check_against_measurements": "This method missed its check: for six elements, differences between mean shifts were 0.32 V off, where 0.25 was allowed and predicting no change gives 0.44. That supports a large change's direction, and not its size. The other quantities are unchecked. No measured shift was compared for Ga. No measured shift was compared for Rb.", "limits": "There is no silicon channel, gate metal or fixed charge, and the layer was put at the interface by hand. The potentials have no explicit long-range electrostatics. PET-MAD's energies favour large dipoles more than r²SCAN's do, so it probably exaggerates differences between layers. The slab's free faces can set its gap. The melt's height is fixed by an assumed volume for each oxide, which the added thickness mostly repeats.", "note": "This is one small glass. Its step scatters from glass to glass by 0.6 to 1.2 V, depending on the layer, so only the mean of many is a prediction. A state's shares are as the DFT code divides it among the atoms, and another division would give other shares.", "zero_of_the_shifts": "The blank only adds HfO₂ to HfO₂, which should shift nothing, yet its vacuum step lies 0.26 ± 0.05 V from that of the stack with no layer, for an unknown cause. So the zero of these shifts is unsure by about that much, and those from the blank were mostly more negative than the measured ones.", "threshold_shift_of_all_cells_V": {"mean": -1.394, "standard_error": 0.114, "cells": 125, "mean_from_the_stack_with_no_layer": -1.127}, "r2SCAN": {"vacuum_step_hafnia_less_silica_eV": 0.792, "slab_gap_eV": 2.901, "highest_filled_state_shares": {"O": 0.94, "Si": 0.0, "Hf": 0.05, "Rb": 0.01, "Ga": 0.01}, "lowest_empty_state_shares": {"O": 0.68, "Si": 0.26, "Hf": 0.0, "Rb": 0.06, "Ga": 0.0}, "threshold_shift_V": -2.622, "largest_force_left_eV_per_angstrom": 0.12, "dopants": {"Ga": {"effective_coordination_number": 4.22, "oxygen_bond_angstrom": 1.884, "share_of_its_oxygens_on_Si": 0.22, "share_of_its_oxygens_on_Hf": 0.78}, "Rb": {"effective_coordination_number": 5.18, "oxygen_bond_angstrom": 2.895, "share_of_its_oxygens_on_Si": 0.61, "share_of_its_oxygens_on_Hf": 0.39}}, "Si_O_Si_bridges": 46, "oxygens_on_one_Si": 4, "O_O_bonds": 0}, "structure_from_the_learned_potentials": {"cell_angstrom": [10.5, 10.5, 29.0], "elements": "O O Si O O Si O O O O Si Si O Si O O Si Si Si O Si O O O Si Si O O O O Si Si O O O O Si O O O O O Si O Si Si O Si O O O O Si O O O O O O O O Si O Si Si Si O O Si O O O O O Hf O O O O O O Hf Hf Hf Hf O Hf Hf O O O O O O O Hf O Hf O O O O O O Hf O Hf Hf O O Hf O Hf O O O O O Hf Hf Hf O O Hf O O O Hf O O O Hf Hf O O Hf O O O O Hf Hf O O Rb Rb O Rb Ga O Rb Ga Rb O O O O Rb", "tags": "10011100110111100111001010010100011010000001010000110001011001111111010121122121211112211111222221211221122211222122111111112222111221221211222211111111111111", "positions_angstrom": [[1.13, 4.992, 11.87], [4.109, 6.675, 7.323], [1.584, 4.051, 7.846], [9.148, 9.572, 12.198], [6.869, 5.913, 11.286], [1.546, 3.725, 10.954], [2.352, 7.379, 5.57], [8.678, 5.124, 7.463], [4.284, 1.506, 10.123], [8.746, 3.467, 9.549], [1.629, 8.667, 6.29], [10.247, 5.347, 12.673], [2.911, 8.343, 14.757], [1.511, 8.963, 9.44], [4.4, 9.375, 9.937], [1.655, 8.47, 7.917], [7.398, 9.168, 8.379], [2.946, 9.036, 13.324], [7.969, 10.43, 11.355], [2.822, 3.039, 11.652], [3.836, 0.393, 6.148], [2.869, 3.189, 7.378], [3.819, 8.104, 12.309], [0.127, 3.354, 7.682], [3.865, 8.001, 10.692], [7.943, 5.652, 6.099], [7.91, 9.407, 5.279], [1.341, 9.174, 12.714], [6.96, 10.434, 7.459], [2.321, 7.858, 10.266], [5.672, 6.67, 7.743], [6.789, 10.482, 5.838], [5.194, 10.15, 5.598], [2.122, 10.47, 9.522], [6.499, 10.339, 12.057], [5.534, 3.272, 6.504], [10.487, 8.623, 11.893], [0.074, 8.82, 5.802], [6.182, 8.06, 8.439], [6.534, 6.389, 6.412], [7.602, 4.289, 5.227], [2.514, 9.981, 5.896], [3.943, 3.288, 6.149], [3.912, 10.394, 13.271], [9.007, 8.393, 6.005], [5.437, 0.61, 13.122], [3.984, 0.674, 7.754], [2.973, 6.073, 6.317], [8.116, 2.613, 7.13], [3.692, 1.853, 5.394], [0.345, 2.604, 10.971], [1.779, 4.258, 9.452], [9.042, 3.619, 7.978], [3.614, 4.779, 5.495], [7.008, 1.477, 5.194], [4.513, 6.613, 10.338], [8.846, 6.849, 5.452], [0.1, 8.88, 10.259], [10.213, 5.154, 14.216], [8.65, 8.45, 7.603], [5.913, 5.393, 8.711], [3.731, 0.25, 9.307], [8.478, 1.52, 11.34], [9.248, 2.938, 11.003], [4.351, 2.685, 11.224], [5.699, 5.474, 10.367], [10.116, 7.053, 12.27], [5.047, 4.003, 10.683], [7.038, 2.917, 5.964], [7.82, 9.726, 9.861], [1.665, 5.462, 7.068], [5.121, 2.093, 12.513], [0.442, 6.025, 23.8], [8.903, 6.029, 20.032], [2.695, 4.248, 19.667], [8.083, 7.766, 21.791], [5.362, 0.771, 21.986], [0.821, 9.404, 16.339], [8.127, 2.515, 23.745], [1.489, 9.467, 19.316], [0.437, 2.525, 23.805], [5.391, 9.323, 18.467], [2.565, 7.869, 19.719], [0.025, 5.942, 18.326], [5.043, 5.912, 17.961], [0.435, 9.528, 23.806], [6.835, 4.266, 23.372], [7.983, 8.034, 19.64], [9.282, 9.563, 20.17], [7.642, 9.677, 18.161], [1.6, 1.317, 17.901], [6.444, 4.529, 18.49], [8.083, 4.264, 21.787], [8.127, 9.512, 23.751], [5.362, 4.271, 21.982], [1.585, 7.776, 23.377], [0.112, 0.773, 21.989], [2.63, 0.718, 19.53], [2.832, 7.782, 21.79], [5.268, 5.813, 16.105], [9.28, 2.547, 20.186], [8.082, 0.763, 21.793], [5.362, 7.774, 21.985], [6.78, 2.35, 19.808], [5.32, 2.559, 18.44], [0.11, 7.776, 21.99], [4.247, 2.522, 22.272], [6.833, 7.767, 23.376], [3.937, 9.385, 20.134], [6.549, 1.769, 17.087], [1.583, 0.776, 23.38], [8.132, 6.01, 23.746], [9.498, 2.52, 22.274], [9.3, 4.218, 18.107], [5.686, 2.519, 23.8], [2.878, 9.527, 23.75], [3.944, 4.098, 18.009], [1.499, 2.509, 20.134], [8.005, 4.13, 19.667], [9.726, 9.725, 17.478], [0.226, 2.558, 18.615], [1.298, 4.24, 18.149], [6.237, 7.391, 18.768], [7.947, 0.648, 19.695], [2.833, 4.274, 21.786], [2.883, 6.026, 23.741], [2.88, 2.529, 23.748], [9.5, 6.02, 22.274], [4.01, 2.618, 20.128], [6.262, 0.778, 14.448], [3.917, 5.99, 20.006], [9.496, 9.523, 22.277], [6.832, 0.766, 23.377], [6.576, 9.654, 20.197], [5.689, 6.02, 23.796], [4.25, 6.023, 22.268], [9.378, 7.714, 18.064], [0.112, 4.271, 21.988], [1.305, 6.22, 19.801], [9.374, 1.064, 18.175], [1.588, 4.274, 23.375], [4.246, 9.523, 22.275], [5.685, 9.519, 23.803], [2.833, 0.78, 21.793], [0.256, 0.918, 14.439], [8.922, 6.513, 9.783], [5.648, 9.414, 16.516], [2.513, 4.666, 15.469], [6.889, 0.206, 16.121], [4.371, 0.707, 18.407], [5.819, 7.674, 14.327], [2.179, 8.19, 16.48], [9.382, 7.496, 15.108], [1.172, 6.682, 16.866], [3.564, 7.885, 17.848], [9.148, 4.257, 11.975], [8.675, 10.16, 15.825], [7.316, 3.857, 15.394]]}, "structure_after_r2SCAN": {"cell_angstrom": [10.5, 10.5, 29.0], "elements": "O O Si O O Si O O O O Si Si O Si O O Si Si Si O Si O O O Si Si O O O O Si Si O O O O Si O O O O O Si O Si Si O Si O O O O Si O O O O O O O O Si O Si Si Si O O Si O O O O O Hf O O O O O O Hf Hf Hf Hf O Hf Hf O O O O O O O Hf O Hf O O O O O O Hf O Hf Hf O O Hf O Hf O O O O O Hf Hf Hf O O Hf O O O Hf O O O Hf Hf O O Hf O O O O Hf Hf O O Rb Rb O Rb Ga O Rb Ga Rb O O O O Rb", "tags": "10011100110111100111001010010100011010000001010000110001011001111111010121122121211112211111222221211221122211222122111111112222111221221211222211111111111111", "positions_angstrom": [[1.068, 5.059, 11.873], [4.109, 6.675, 7.323], [1.584, 4.051, 7.846], [9.102, 9.646, 12.145], [6.83, 5.884, 11.278], [1.488, 3.784, 10.97], [2.352, 7.379, 5.57], [8.678, 5.124, 7.463], [4.182, 1.582, 10.09], [8.728, 3.523, 9.54], [1.629, 8.667, 6.29], [10.184, 5.466, 12.664], [2.788, 8.586, 14.707], [1.48, 8.989, 9.428], [4.36, 9.426, 9.927], [1.655, 8.47, 7.917], [7.398, 9.168, 8.379], [2.889, 9.192, 13.253], [7.927, 10.5, 11.323], [2.748, 3.08, 11.672], [3.836, 0.393, 6.148], [2.869, 3.189, 7.378], [3.758, 8.175, 12.309], [0.127, 3.354, 7.682], [3.832, 8.057, 10.7], [7.943, 5.652, 6.099], [7.91, 9.407, 5.279], [1.297, 9.308, 12.601], [6.96, 10.434, 7.459], [2.291, 7.893, 10.261], [5.672, 6.67, 7.743], [6.789, 10.482, 5.838], [5.194, 10.15, 5.598], [2.077, 10.501, 9.485], [6.443, 10.42, 11.97], [5.534, 3.272, 6.504], [10.446, 8.718, 11.834], [0.074, 8.82, 5.802], [6.182, 8.06, 8.439], [6.534, 6.389, 6.412], [7.602, 4.289, 5.227], [2.514, 9.981, 5.896], [3.943, 3.288, 6.149], [3.885, 10.52, 13.142], [9.007, 8.393, 6.005], [5.418, 0.727, 13.054], [3.984, 0.674, 7.754], [2.973, 6.073, 6.317], [8.116, 2.613, 7.13], [3.692, 1.853, 5.394], [0.292, 2.666, 10.971], [1.752, 4.283, 9.45], [9.042, 3.619, 7.978], [3.614, 4.779, 5.495], [7.008, 1.477, 5.194], [4.523, 6.702, 10.306], [8.846, 6.849, 5.452], [0.05, 8.919, 10.192], [10.108, 5.356, 14.21], [8.65, 8.45, 7.603], [5.913, 5.393, 8.711], [3.684, 0.29, 9.308], [8.423, 1.588, 11.298], [9.2, 3.007, 11.014], [4.267, 2.752, 11.201], [5.644, 5.502, 10.36], [10.083, 7.149, 12.2], [4.893, 4.087, 10.625], [7.038, 2.917, 5.964], [7.805, 9.754, 9.839], [1.665, 5.462, 7.068], [5.12, 2.204, 12.437], [0.244, 6.533, 23.688], [8.712, 6.524, 19.914], [2.515, 4.73, 19.564], [7.884, 8.274, 21.679], [5.164, 1.279, 21.874], [0.721, 9.821, 16.274], [7.928, 3.022, 23.633], [1.278, 9.938, 19.147], [0.238, 3.033, 23.693], [5.208, 9.826, 18.398], [2.367, 8.355, 19.628], [-0.179, 6.418, 18.231], [4.846, 6.416, 17.889], [0.237, 10.036, 23.694], [6.636, 4.773, 23.26], [7.793, 8.521, 19.54], [9.11, 10.059, 20.026], [7.454, 10.211, 18.05], [1.381, 1.787, 17.77], [6.25, 5.02, 18.394], [7.884, 4.771, 21.675], [7.928, 10.019, 23.639], [5.163, 4.778, 21.87], [1.386, 8.284, 23.265], [-0.086, 1.281, 21.877], [2.442, 1.214, 19.408], [2.634, 8.29, 21.678], [5.074, 6.279, 16.035], [9.089, 3.056, 20.074], [7.884, 1.27, 21.681], [5.163, 8.282, 21.872], [6.593, 2.837, 19.663], [5.136, 3.047, 18.3], [-0.089, 8.283, 21.878], [4.048, 3.029, 22.16], [6.634, 8.274, 23.263], [3.72, 9.898, 20.016], [6.334, 2.23, 16.922], [1.384, 1.283, 23.268], [7.933, 6.518, 23.634], [9.299, 3.028, 22.162], [9.086, 4.708, 17.984], [5.487, 3.027, 23.688], [2.68, 10.035, 23.638], [3.749, 4.594, 17.903], [1.315, 2.975, 20.016], [7.806, 4.623, 19.563], [9.688, 10.195, 17.502], [0.031, 3.049, 18.516], [1.099, 4.73, 18.072], [6.058, 7.888, 18.672], [7.768, 1.156, 19.595], [2.635, 4.782, 21.674], [2.685, 6.534, 23.629], [2.682, 3.037, 23.636], [9.301, 6.528, 22.161], [3.827, 3.11, 20.002], [6.268, 0.872, 14.349], [3.719, 6.488, 19.9], [9.297, 10.03, 22.165], [6.633, 1.274, 23.265], [6.403, 10.143, 20.1], [5.491, 6.527, 23.684], [4.052, 6.53, 22.156], [9.195, 8.206, 17.959], [-0.087, 4.778, 21.876], [1.1, 6.736, 19.688], [9.179, 1.565, 18.072], [1.389, 4.781, 23.263], [4.047, 10.031, 22.163], [5.486, 10.027, 23.691], [2.634, 1.288, 21.681], [0.293, 1.324, 14.504], [8.839, 6.527, 9.804], [5.466, 9.871, 16.46], [2.398, 5.099, 15.424], [6.843, 0.58, 16.139], [4.172, 1.207, 18.291], [5.802, 8.134, 14.406], [2.035, 8.579, 16.421], [9.382, 7.927, 15.003], [0.97, 7.104, 16.746], [3.386, 8.304, 17.77], [9.111, 4.334, 11.968], [8.642, 10.568, 15.803], [7.29, 4.375, 15.457]]}, "run_times": ["melt and quench of 2 cells with the learned potential PET-MAD, 64 runs (158 atoms): 2,617 to 5,335 s each on 4 vCPUs (AMD EPYC, Intel Xeon).", "r²SCAN relaxation, 125 runs (158 atoms): 124 to 1,173 s each on 16 vCPUs (AMD EPYC, Intel Xeon).", "HSE06 single point, 4 runs (158 atoms): 615 to 832 s each on 16 vCPUs (Intel Xeon)."]}